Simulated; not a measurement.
{"formula": "La4RhSi3", "space_group": "Pmm2", "property": "Bader charges", "method": {"name": "r²SCAN, with Bader's analysis of the density", "program": "our DFT code", "known_error": "In our tests on over 100 crystals, our DFT code's and VASP's mean charges of an element differed by 0.01 e in the median, and by about 0.3 e at most, in perchlorates, where our DFT code's match a calculation with all the electrons."}, "notes": ["Sites are numbered by element in the order of the structure's list, and are given only where an element's atoms differ by 0.05 e or more.", "A Bader charge is not an oxidation state: in a salt it's usually smaller, and in an alloy it also counts how the atoms share the space.", "Our own script averages the atoms' charges, and gives any maximum of the density on a bond between two like atoms of a non-metal or metalloid to those atoms.", "Electrons between the atoms, as in an electride, count as an atom's unless the density has a maximum there.", "The remaining notes are on the crystal's structure and ground state.", "r²SCAN can give a metal moments that are too large, or that the real one lacks, and can choose the wrong order."], "caution": "The crystal's structure or ground state is in some doubt; see the notes after the results.", "values": {"mean_charges_e": {"La": 1.24, "Rh": -1.49, "Si": -1.15}, "charges_of_unlike_sites_e": {"La1": 1.25, "La2": 1.25, "La3": 1.2, "La4": 1.24, "Si1": -1.19, "Si2": -1.07, "Si3": -1.19}, "mean_basin_volumes_Å3": {"La": 25.0, "Rh": 26.7, "Si": 25.9}}, "structure": {"cell": {"a": 4.077, "b": 4.48, "c": 11.182}, "sites": [["La", "1a", 0, 0, 0], ["La", "1b", 0, 0.5, 0.4904], ["La", "1c", 0.5, 0, 0.7066], ["La", "1d", 0.5, 0.5, 0.216], ["Rh", "1a", 0, 0, 0.2801], ["Si", "1b", 0, 0.5, 0.7868], ["Si", "1c", 0.5, 0, 0.4102], ["Si", "1d", 0.5, 0.5, 0.9173]], "relaxed_in": "r²SCAN", "starting_structure": "a calculated one from the Alexandria database"}, "ground_state": {"method": "r²SCAN", "program": "our DFT code", "energy_above_hull_meV_per_atom": 69, "magnetic_order": "ferromagnetic", "kind_of_order_is_decided_in_this_method": false}, "notes_on_the_results": {"notes": ["The remaining notes are on the crystal's structure and ground state.", "The magnetic order is undecided, since the lowest states are too close to rank with confidence."]}, "run_times": {"this_property": ["Our DFT code, r²SCAN single point with Bader charges (8 atoms, 504 k-points, spin-polarised): 66 s on 16 vCPUs (AMD EPYC)."]}}